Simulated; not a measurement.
{"material": "amorphous Mo₅₉Ta₄₁", "nominal_atomic_percent": {"Mo": 59.0, "Ta": 41.0}, "how_its_cells_were_made": "The learned potential PET-MAD-S 1.6 cooled 6 melts of about 100 atoms (starting temperature 2500 to 2800 K) at 22 to 180 K/ps, with its pressure corrected to DFT's, to 45% of their starting temperature, and then to 300 K in a few ps. VASP, in r²SCAN at one k-point, without spin, then relaxed each glass's atoms and volume at 0 K. So fast a quench leaves more disorder than a real glass has, and the composition may really crystallise or unmix.", "remarks": ["Some of these results are doubtful; see the notes after them."], "cells": 5, "density": {"method": "The volume that VASP's r²SCAN gave after the learned potential's quench.", "known_error": "Against 31 measured amorphous metals it was 3% high on average, and its root-mean-square error in a change was 9%.", "g_per_cm3": 12.7}, "resistivity": {"method": "Calculated by the Kubo–Greenwood formula, in r²SCAN without spin, by our plane-wave PAW DFT code, at 500 eV on a shifted 3×3×3 mesh. The formula's delta function is broadened to a half-width of 0.1 eV at 1/e of its height. The cells' conductivities are averaged over the axes and then over the cells. The structure is VASP's relaxed one, with no thermal motion, so the temperature enters only by the Fermi function. Spin–orbit coupling, localisation beyond the cell, and a real sample's impurities, voids and surfaces are left out.", "known_error": "It narrowly missed our bar on 93 measured amorphous metals with under 40% of Mn, Fe and Co. It was about 10% low on average, and the root-mean-square error of the logarithm was 26% (32% among films), against 53% for one constant. By a split made afterwards, the 71 that are based on transition metals give 21% against 28%, with 83% of clearly different pairs in the right order, where our bar is 85%. All ten that measure over 300 µΩ cm came out at 0.4 to 0.7 of that. Only one of the 93 held nitrogen, and none was a boride or phosphide of an early transition metal.", "numerical_tests": "In tests on other cells, a 4×4×4 mesh moved seven resistivities by −2 to +7%. In PBEsol, 200 atoms moved three glasses' by about 1%, and raised a better conductor's by 19%. Our own sum on VASP's matrix elements agreed within 3% in three cells, in r²SCAN and PBEsol.", "at_300_k_microohm_cm": 116.0, "its_standard_error_over_the_cells": 1.0, "by_cell_microohm_cm": {"1": 114.0, "2": 120.0, "3": 115.0, "4": 118.0, "5": 113.0}, "at_other_broadenings_microohm_cm": {"0.05 eV": 118.0, "0.2 eV": 116.0, "0.4 eV": 113.0}, "notes_on_the_results": {"cautions": ["Among the checked alloys that were calculated at 100 to 200 µΩ cm, one constant did as well as this method (22%), so a small difference from another such alloy may not be real."]}}, "thermal_conductivity": {"method": "The electrons' part is from the same Kubo–Greenwood sums, in r²SCAN without spin, by our plane-wave PAW DFT code. The vibrations' part is by the harmonic theory of Allen and Feldman, in r²SCAN without spin, by our plane-wave PAW DFT code. That relaxed the atoms of cells 1 and 2 again, and found the force constants by perturbation theory, at 500 eV and Γ with the levels smeared by 0.2 eV. They were interpolated to 4×4×4 wavevectors, and the theory's delta function was given a standard deviation of 0.48 to 0.49 meV. The structure is frozen at every temperature. Anharmonicity and the long free paths of sound waves are left out.", "known_error": "It failed our check on 17 totals from laboratories, with a root-mean-square error of the logarithm of 44%, against 42% for a guess from one resistivity for all. Without one paper's three Fe–Sn films, whose values are indirect, those are 27 and 39%. By a split made afterwards, the seven non-magnetic ones, all bulk glasses of Zr or Pd, give 9 and 15%, but are too few to judge by. The electrons' part has the resistivity's error. In five non-magnetic glasses the vibrations' part was 0.4 to 0.8 of what the measured total leaves after the Wiedemann–Franz law. Only room temperature was compared.", "total_at_300_k_w_per_m_k": 6.88, "electrons_part_at_300_k_w_per_m_k": 6.28, "their_lorenz_number_v2_per_k2": 2.43e-08, "vibrations_part_at_300_k_w_per_m_k": 0.6, "total_by_temperature_w_per_m_k": {"100 K": 2.59, "150 K": 3.7, "200 K": 4.77, "250 K": 5.83, "300 K": 6.88, "400 K": 8.99, "500 K": 11.1, "600 K": 13.2}, "notes_on_the_results": {"cautions": ["Cell 1: It had an imaginary mode of 9.1 cm⁻¹ at Γ, and was pushed along that and relaxed again."]}}, "thermopower": {"method": "The same Kubo–Greenwood sums, in r²SCAN without spin, by our plane-wave PAW DFT code.", "known_error": "It isn't converged in the mesh or the broadening, and halving or doubling that flipped its sign in about a third of 270 alloys. In three papers' nine glasses, eight of them based on Ca or Ga, its sign was right, and its root-mean-square error was 4 µV/K, against 6 for guessing zero. It didn't follow their changes with composition.", "at_300_k_microvolt_per_k": 1.6, "its_standard_error_over_the_cells": 0.8, "at_other_broadenings_microvolt_per_k": {"0.05 eV": 1.9, "0.2 eV": 1.6}}, "density_of_states": {"method": "Our sums over the same levels, in r²SCAN without spin, by our plane-wave PAW DFT code, each broadened by exp(−x²/s²) with s = 0.15 eV, and counting both spins.", "known_error": "It wasn't checked against measurements. A measured Sommerfeld coefficient is larger than the bare one, by the electrons' coupling to vibrations and spins.", "at_the_fermi_level_per_ev_and_atom": 0.83, "bare_sommerfeld_coefficient_mj_per_k2_and_mole_of_atoms": 2.0, "by_depth_below_the_fermi_level_per_ev_and_atom": {"0.5 eV": 0.96, "1 eV": 1.08, "1.5 eV": 1.21, "2 eV": 1.34, "2.5 eV": 1.34, "3 eV": 1.08, "3.5 eV": 0.85, "4 eV": 1.01, "4.5 eV": 0.99, "5 eV": 0.42, "5.5 eV": 0.18, "6 eV": 0.11, "6.5 eV": 0.1, "7 eV": 0.05, "7.5 eV": 0.03, "8 eV": 0.0}}, "thermodynamics": {"method": "Our harmonic sums over the modes of cells 1 and 2, in r²SCAN without spin, by our plane-wave PAW DFT code, at constant volume and with no part for electrons or spins.", "known_error": "They weren't checked against measurements. They leave out anharmonicity, expansion, the glass transition and the configurational entropy.", "heat_capacity_j_per_g_k": {"100 K": 0.131, "150 K": 0.159, "200 K": 0.172, "250 K": 0.178, "300 K": 0.182, "400 K": 0.186, "500 K": 0.187, "600 K": 0.188}, "vibrational_entropy_at_300_k_j_per_k_and_mole_of_atoms": 36.4, "zero_point_energy_mev_per_atom": 27.6}, "notes_on_the_results": {"remarks": ["4 of the 6 melts showed Bragg peaks at first, and ended amorphous only when cooled again, faster.", "1 of the 6 melts ended with crystallites or stacked layers, and is left out."]}, "run_times": ["r²SCAN ground state and Kubo–Greenwood sums in our DFT code, 5 runs (98 to 102 atoms): 345 to 431 s each on 16 vCPUs (AMD EPYC).", "r²SCAN relaxation, perturbation theory and Allen–Feldman sums in our DFT code, 2 runs (98 to 102 atoms): 926 to 1,781 s each on 16 vCPUs (AMD EPYC)."]}